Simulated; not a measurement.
{"formula": "Bi17W3O33", "space_group": "P1", "property": "orbital make-up of the electronic states", "method": {"name": "r²SCAN+U (U = 3 eV on W), with Löwdin's projections of the states", "program": "our DFT code", "known_error": "In our tests on eleven compounds of Cr to Ni, VASP's U, which acts on other orbitals than our DFT code's, gave the d states 1 to 9 points more of the valence edge, in one made the lowest empty state another band's, and moved the d states' centre up by up to 0.4 eV and the anion's p down by up to 0.6 in the five where those were compared, while another choice of orbitals often changes a share by 10 to 60% of itself."}, "notes": ["Our DFT code projects the states on free atoms' orbitals, made orthogonal by Löwdin's method, and our own script averages over energy, so counts and shares are approximate.", "A shell's centre is the mean energy of the middle 80% of its filled states, over all its element's atoms, and its marks are the means around their 10% and 90% points. Its count includes its share of the bonds, so a formally empty shell has one too.", "What a shell has below the lowest energy that is counted, as in the 2s bands of N, O and F, is left out, so its count can be short.", "Energies are from the valence-band top, and states are counted down to −12 eV, or −17 for Bi 6s. A shell may have gaps between its marks, so its centre is a mean and needn't be a level. Weight in a distant band can pull a mark far out, and the centre too.", "The U lowers the filled states of the shell that it acts on and raises the empty ones, so these figures depend on its size.", "The shares of the highest filled and the lowest empty state are means over any states that are degenerate with them. Those within 0.3 eV can differ, since a flatter band nearby can outweigh that state.", "The rest of the states lies in shells that aren't named, such as most elements' outer s, or in no orbital, as between the atoms. Most metals' empty p shells aren't projected on, so their neighbours' counts and shares take in part of that weight.", "These states are calculated without spin–orbit coupling, which would split Bi 6p and W 5d.", "The remaining notes are on the crystal's structure and ground state.", "The gap in r²SCAN+U may be too narrow, but a U on Mo or W can also open a gap in a crystal that is really a metal.", "The magnetic orders were compared without spin–orbit coupling, which is strong on W, and can change which is lowest.", "r²SCAN+U can choose the wrong magnetic order, or give one to a crystal that really has none.", "A U can give moments to a compound with one d electron that really has none, as it does the metal SrVO₃, and VO₂, whose ions really pair."], "caution": "The crystal's structure or ground state is in some doubt; see the notes after the results.", "values": {"filled_shells": {"Bi 6s": {"electrons_per_atom": 1.7, "centre_eV": -9.75, "lower_mark_eV": -11.6, "upper_mark_eV": -2.6}, "Bi 6p": {"electrons_per_atom": 1.4, "centre_eV": -4.83, "lower_mark_eV": -6.7, "upper_mark_eV": -1.9}, "W 5d": {"electrons_per_atom": 3.1, "centre_eV": -5.59, "lower_mark_eV": -6.8, "upper_mark_eV": -2.6}, "O 2p": {"electrons_per_atom": 5.0, "centre_eV": -4.11, "lower_mark_eV": -7.0, "upper_mark_eV": -2.3}}, "shares_within_0.3_eV_of_the_valence_band_top_percent": {"Bi 6p": 40, "O 2p": 31, "W 5d": 22, "Bi 6s": 4, "the rest": 3}, "shares_within_0.3_eV_of_the_conduction_band_bottom_percent": {"Bi 6p": 60, "O 2p": 15, "W 5d": 8, "Bi 6s": 4, "the rest": 13}, "shares_of_the_highest_filled_state_percent": {"O 2p": 36, "W 5d": 36, "Bi 6p": 23, "Bi 6s": 3, "the rest": 3}, "shares_of_the_lowest_empty_state_percent": {"Bi 6p": 64, "O 2p": 13, "W 5d": 5, "Bi 6s": 3, "the rest": 15}, "other_spins_edge_below_the_valence_band_top_eV": 0.24, "other_spins_edge_above_the_conduction_band_bottom_eV": 0.01, "top_and_bottom_have_opposite_spins": false}, "structure": {"cell": {"a": 10.248, "b": 10.281, "c": 10.488, "alpha": 108.45, "beta": 116.67, "gamma": 101.93}, "sites": [["Bi", "1a", 0, 0, 0], ["Bi", "1a", 0.0059, 0.9226, 0.3333], ["Bi", "1a", 0.1036, 0.8092, 0.6952], ["Bi", "1a", 0.1793, 0.6388, 0.3768], ["Bi", "1a", 0.2459, 0.5183, 0.7436], ["Bi", "1a", 0.2762, 0.3974, 0.0684], ["Bi", "1a", 0.3161, 0.2892, 0.4146], ["Bi", "1a", 0.391, 0.2175, 0.772], ["Bi", "1a", 0.42, 0.113, 0.1349], ["Bi", "1a", 0.463, 1.0036, 0.483], ["Bi", "1a", 0.5116, 0.8774, 0.8059], ["Bi", "1a", 0.5788, 0.799, 0.1825], ["Bi", "1a", 0.6782, 0.5944, 0.8863], ["Bi", "1a", 0.6939, 0.5003, 0.2271], ["Bi", "1a", 0.7636, 0.4007, 0.5805], ["Bi", "1a", 0.8085, 0.2874, 0.9508], ["Bi", "1a", 0.9617, 0.103, 0.628], ["W", "1a", 0.0973, 0.71, 0.0374], ["W", "1a", 0.5822, 0.6849, 0.5153], ["W", "1a", 0.8817, 0.2153, 0.2666], ["O", "1a", 0.0489, 0.3205, 0.481], ["O", "1a", 0.0471, 0.9932, 0.7696], ["O", "1a", 0.0584, 0.1342, 0.2449], ["O", "1a", 0.0882, 0.7981, 0.4812], ["O", "1a", 0.1814, 0.9092, 0.0403], ["O", "1a", 0.188, 0.3014, 0.8036], ["O", "1a", 0.218, 0.8287, 0.2884], ["O", "1a", 0.2394, 0.1967, 0.1379], ["O", "1a", 0.2739, 0.6521, 0.6224], ["O", "1a", 0.2702, 0.6756, 0.0602], ["O", "1a", 0.3156, 0.1234, 0.5075], ["O", "1a", 0.3429, 0.965, 0.8388], ["O", "1a", 0.4043, 0.4221, 0.7263], ["O", "1a", 0.3754, 0.5313, 0.3481], ["O", "1a", 0.4486, 0.8072, 0.5428], ["O", "1a", 0.4546, 0.3053, 0.0885], ["O", "1a", 0.4934, 0.7258, 0.9363], ["O", "1a", 0.5019, 0.2171, 0.3921], ["O", "1a", 0.4965, 0.5665, 0.1371], ["O", "1a", 0.5542, 0.1023, 0.7419], ["O", "1a", 0.6731, 0.4005, 0.7214], ["O", "1a", 0.6363, 0.6999, 0.7202], ["O", "1a", 0.6522, 0.3864, 0.9829], ["O", "1a", 0.6914, 0.8184, 0.4868], ["O", "1a", 0.7298, 0.2709, 0.2805], ["O", "1a", 0.6798, 0.5389, 0.4786], ["O", "1a", 0.7683, 0.1136, 0.0283], ["O", "1a", 0.7717, 0.7331, 0.2146], ["O", "1a", 0.8009, 0.0281, 0.2525], ["O", "1a", 0.9382, 0.8066, 0.0477], ["O", "1a", 0.9558, 0.3826, 0.225], ["O", "1a", 0.9741, 0.6189, 0.8162], ["O", "1a", 0.9893, 0.561, 0.0582]], "relaxed_in": "r²SCAN+U (U = 3 eV on W)", "starting_structure": "a calculated one from the Alexandria database"}, "ground_state": {"method": "r²SCAN+U", "program": "our DFT code", "energy_above_hull_meV_per_atom": 53, "magnetic_order": "ferromagnetic", "kind_of_order_is_decided_in_this_method": false}, "notes_on_the_results": {"notes": ["The remaining notes are on the crystal's structure and ground state.", "The crystal's relaxation moved far from the starting structure.", "The magnetic order is undecided, since the lowest states are too close to rank with confidence. The spins lie 10.2 Å or more apart and hardly couple, so they would be paramagnetic at all but the lowest temperatures.", "The electrons with a U may settle in several states, and this is the lowest that a search found in this cell.", "The ground state's band edges weren't searched for again with spin–orbit coupling, so its gap with that may be too wide."]}, "run_times": {"this_property": ["Our DFT code, r²SCAN+U single point with density of states (53 atoms, 3×3×3 k-mesh, 7×7×7 k-mesh for the density of states, spin-polarised): 34 min on 16 vCPUs (AMD EPYC)."]}}